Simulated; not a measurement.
{"formula": "Ba4OSe3", "space_group": "Pmm2", "property": "orbital make-up of the electronic states", "method": {"name": "r²SCAN+rVV10, with Löwdin's projections of the states", "program": "our DFT code", "known_error": "In our tests on 61 crystals, our DFT code and VASP agreed within 0.05 eV on a centre and 1 point on a share nine times in ten, but another choice of orbitals often changes a share by 10 to 60% of itself, and typically moves a centre by 0.1 eV, or by 0.3 for an early metal's d and 0.7 for a metal's p."}, "notes": ["Our DFT code projects the states on free atoms' orbitals, made orthogonal by Löwdin's method, and our own script averages over energy, so counts and shares are approximate.", "A shell's centre is the mean energy of the middle 80% of its filled states, over all its element's atoms, and its marks are the means around their 10% and 90% points. Its count includes its share of the bonds, so a formally empty shell has one too.", "What a shell has below the lowest energy that is counted, as in the 2s bands of N, O and F, is left out, so its count can be short.", "Energies are from the valence-band top, and states are counted down to −12 eV, or −17 for Ba 5p. A shell may have gaps between its marks, so its centre is a mean and needn't be a level. Weight in a distant band can pull a mark far out, and the centre too.", "The shares of the highest filled and the lowest empty state are means over any states that are degenerate with them. Those within 0.3 eV can differ, since a flatter band nearby can outweigh that state.", "The rest of the states lies in shells that aren't named, such as most elements' outer s, or in no orbital, as between the atoms. Most metals' empty p shells aren't projected on, so their neighbours' counts and shares take in part of that weight.", "The empty d shell of Ba is projected on for the shares, and not for the counts.", "The d shell of Ba is wide enough to take in part of the neighbours' states, so its weight in the filled states can be too high.", "These states are calculated without spin–orbit coupling, which would split Ba 5p and Se 4p.", "The remaining notes are on the crystal's structure and ground state.", "The gap in r²SCAN+rVV10 is typically 20 to 30% too narrow, by our tests."], "structure": {"cell": {"a": 4.442, "b": 9.029, "c": 6.563}, "sites": [["Ba", "1a", 0, 0, 0], ["Ba", "1b", 0, 0.5, 0.0693], ["Ba", "2h", 0.5, 0.2184, 0.5637], ["O", "1a", 0, 0, 0.6225], ["Se", "1b", 0, 0.5, 0.5705], ["Se", "2h", 0.5, 0.2449, 0.0714]], "relaxed_in": "r²SCAN+rVV10", "starting_structure": "a calculated one from the Open Quantum Materials Database"}, "values": {"filled_shells": {"Ba 5p": {"electrons_per_atom": 6.0, "centre_eV": -11.92, "lower_mark_eV": -12.6, "upper_mark_eV": -10.8}, "O 2p": {"electrons_per_atom": 5.4, "centre_eV": -0.94, "lower_mark_eV": -1.4, "upper_mark_eV": -0.6}, "Se 4p": {"electrons_per_atom": 5.4, "centre_eV": -0.97, "lower_mark_eV": -1.7, "upper_mark_eV": -0.4}}, "shares_within_0.3_eV_of_the_valence_band_top_percent": {"Se 4p": 84, "Ba 5d": 9, "O 2p": 3, "the rest": 3}, "shares_within_0.3_eV_of_the_conduction_band_bottom_percent": {"Ba 5d": 94, "Se 4p": 2, "O 2p": 1, "the rest": 3}, "shares_of_the_highest_filled_state_percent": {"Se 4p": 85, "O 2p": 7, "Ba 5d": 5, "the rest": 2}, "shares_of_the_lowest_empty_state_percent": {"Ba 5d": 98, "the rest": 2}}, "ground_state": {"method": "r²SCAN+rVV10", "program": "our DFT code", "energy_above_hull_meV_per_atom": 119, "magnetic_order": "none"}, "notes_on_the_results": {"notes": ["The highest energy at which Ba 5p holds most of the states is −11.17 eV, with no empty range between that and the next filled states.", "The remaining notes are on the crystal's structure and ground state.", "The crystal's relaxation began in space group Pm with 8 atoms in the primitive cell, and ended within 0.03 Å of the higher symmetry of space group Pmm2."]}, "run_times": {"this_property": ["Our DFT code, r²SCAN+rVV10 single point with density of states, 2 runs (8 atoms, 72 k-points, 702-point k-mesh for the density of states): 43 to 44 s each on 16 vCPUs (AMD EPYC).", "Of these, the runs added for the analysis of the shells (methods run: r²SCAN+rVV10) used 12 vCPU-minutes.", "Of these, the runs added for the analysis of the band edges (methods run: r²SCAN+rVV10) used 11 vCPU-minutes.", "A calculation may also rest on runs that weren't added for it."]}}